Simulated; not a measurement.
{"formula": "AgPd2Br6", "space_group": "C2/c", "property": "relaxed structure and formation energy", "method": {"name": "r²SCAN+rVV10", "program": "dft", "known_error": "On compounds with a large volume per atom in our tests, it missed measured formation enthalpies by 0.06 eV per atom and volumes by 1.7% on average. Its competing phases and elements may have used any of our builds. Put on one zero, their energies agreed within 0.13 meV per atom in nine of ten, but about one magnetic run in fifty ended in another state."}, "notes": ["The hull is built from a list of measured and predicted phases of these elements, in the same method. Most of those were relaxed by a learned potential and then loosely by DFT, which in a few left the potential's cell as it was.", "In our tests the cohesive energies of 22 transition metals missed by 0.4 eV per atom on average, and a compound carries its elements' errors in proportion.", "A label such as Br1 counts that element's sites, in the structure's order.", "The formation energy is relative to fcc Ag, fcc Pd (ferromagnetic in r²SCAN+rVV10, unlike the real metal; the moments lower that metal by about 10 meV per Pd atom) and solid Br₂.", "Our list of phases has no other structure of this formula, so none was compared.", "Its gap is called direct or indirect in the zone of the magnetic cell, which is twice as large as the crystal's primitive cell and folds its bands.", "r²SCAN+rVV10 can choose the wrong magnetic order, or give one to a crystal that really has none."], "caution": "Some of these results are doubtful; see the notes after them.", "structure": {"cell": {"a": 14.444, "b": 10.781, "c": 7.052, "beta": 120.76}, "sites": [["Ag", "4e", 0, -0.0106, 0.25], ["Pd", "8f", 0.2483, 0.0848, 0.3672], ["Br", "8f", 0.1292, 0.1844, 0.0112], ["Br", "8f", 0.1323, 0.1661, 0.4973], ["Br", "8f", 0.133, 0.5082, 0.2653]], "relaxed_in": "r²SCAN+rVV10", "before_relaxation": {"source": "a calculated one from the Alexandria database", "space_group": "C2/c", "cell": {"a": 15.565, "b": 12.406, "c": 6.756, "beta": 104.91}, "sites": [["Ag", "4e", 0, 0.172, 0.25], ["Pd", "8f", 0.2266, 0.081, 0.4271], ["Br", "8f", 0.1308, 0.116, 0.0807], ["Br", "8f", 0.1367, 0.2137, 0.5631], ["Br", "8f", 0.181, 0.4568, 0.219]]}}, "values": {"formation_energy_eV_per_atom": -0.343, "energy_above_hull_meV_per_atom": 47, "cohesive_energy_eV_per_atom": 2.67, "band_gap_eV": 0.12, "gap_is_direct": false, "least_direct_gap_eV": 0.23, "density_g_per_cm3": 5.63, "volume_Å3_per_atom": 26.21, "magnetic_order": "antiferromagnetic", "kind_of_order_is_decided_in_this_method": true, "net_moment_μB_per_formula_unit": 0.0, "dimensions_of_bonding": 3, "is_polar": false, "nearest_neighbours_Å": {"Pd–Br": 2.45, "Ag–Br": 2.62}, "neighbours": {"Ag": "4 Br (2 at 2.62 and 2 at 2.63 Å) [AgBr₄ square]", "Pd": "5 Br (4 at 2.45 to 2.48 and 1 at 3.07 Å) [PdBr₄ square; 1 more Br at 3.53 Å]", "Br1": "1 Pd at 2.45 Å and 1 Ag at 2.62 Å (Pd–Br–Ag 106°)", "Br2": "2 Pd at 2.45 and 3.07 Å and 1 Ag at 2.63 Å", "Br3": "2 Pd at 2.47 and 2.48 Å (107° apart)"}, "shortest_distances_of_other_pairs_Å": {"Ag–Pd": 3.4, "Ag–Ag": 3.53, "Pd–Pd": 3.97}, "lowest_mixture_of_other_formulas": [{"formula": "Pd3Br8", "space_group": "P4_32_12", "share_of_atoms": 0.611, "formation_energy_eV_per_atom": -0.371, "structure_is_by_analogy": true}, {"formula": "AgBr", "space_group": "Fm-3m", "share_of_atoms": 0.222, "formation_energy_eV_per_atom": -0.436, "structure_is_from": "the Materials Project"}, {"formula": "PdBr2", "space_group": "P2_1/c", "share_of_atoms": 0.167, "formation_energy_eV_per_atom": -0.4, "structure_is_by_analogy": true}], "energy_above_that_mixture_meV_per_atom": 47}, "notes_on_the_results": {"notes": ["DFT reaches this structure both by itself and after a learned potential has taken the relaxation's first steps. No distortion of lower symmetry was looked for, except any that an order of spins or orbitals brings, so the crystal may be unstable against one.", "The crystal's relaxation moved far from the starting structure.", "Through its 4 Br, Ag shares corners with 6 Pd. Through its 5 Br, Pd shares an edge with 1 Pd, and corners with 3 Ag and 2 Pd (Pd–Br–Pd 107°).", "In r²SCAN+rVV10, a gap as narrow as this crystal's is often half the real one, or less."]}, "run_times": {"relaxation_and_ground_state": ["The learned potential PET-MAD, first guess at the structure, which DFT may not use (18 atoms): 12 s on 4 vCPUs (Intel Xeon).", "r²SCAN+rVV10 single point, 19 runs: from 6 s (18 atoms, 45 k-points, spin-polarised, light settings) to 42 s (18 atoms, 36 k-points, spin-polarised, light settings) on 16 vCPUs, summing to 7.0 min.", "r²SCAN+rVV10 relaxation, 6 runs (spin-polarised): from 20 s (18 atoms, 36 k-points, 2 steps) to 2.7 min (18 atoms, 30 k-points, 30 steps) on 16 vCPUs (Intel Xeon), summing to 11 min.", "r²SCAN+rVV10 single point with band energies, 3 runs (36 atoms, 96 k-points, spin-polarised): from 2.0 min (bands at 10 k-points) to 4.4 min (bands at 71 k-points) on 16 vCPUs (Intel Xeon), summing to 9.4 min.", "Together these used 7.3 vCPU-hours."]}}